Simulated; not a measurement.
{"formula": "HIO3", "space_group": "P2_12_12_1", "property": "vacancy", "of": {"defect": "H vacancy", "charge": 0}, "method": {"name": "r²SCAN+rVV10 supercell, relaxed in a fixed cell", "program": "dft", "known_error": "In 25 pure metals the vacancy's energy was 0.3 eV from the measured one on average and up to 1.1 eV off, and five vacancies other than O's in compounds with a gap were 0.2 to 1.1 eV too low; no alloy or metallic compound was checked, and of magnetic compounds only two oxides, whose O vacancies were 0.3 and 0.9 eV too high."}, "notes": ["It is in a supercell of 80 atoms that repeats every 10.9 Å.", "In the compound the chemical potential of H is at most its element's, and wherever it is lower, the vacancy costs less by as much.", "Only the neutral defect was calculated, though in a crystal with a gap a charged one may cost less.", "The values leave out spin–orbit coupling.", "The remaining notes are on the crystal's structure and ground state.", "The gap in r²SCAN+rVV10 is typically 20 to 30% too narrow, by our tests.", "With spin–orbit coupling a gap in r²SCAN+rVV10 is usually too narrow, so it needn't be nearer the real one than the gap without."], "values": {"formation_energy_with_its_atom_put_in_its_element_eV": 3.08, "the_same_with_no_atom_moved_eV": 3.15, "element_as": "H₂ molecules", "change_of_net_moment_muB": 1.0}, "structure": {"cell": {"a": 5.449, "b": 5.782, "c": 7.587}, "sites": [["H", "4a", 0.2411, 0.1755, 0.3678], ["I", "4a", 0.2102, 0.5916, 0.338], ["O", "4a", 0.0724, 0.9748, 0.2566], ["O", "4a", 0.1, 0.6657, 0.5538], ["O", "4a", 0.16, 0.6968, 0.9203]], "relaxed_in": "r²SCAN+rVV10", "starting_structure": "a measured one, of the deuterated compound, from the Crystallography Open Database"}, "ground_state": {"method": "r²SCAN+rVV10", "program": "dft", "energy_above_hull_meV_per_atom": 0, "magnetic_order": "none"}, "notes_on_the_results": {"notes": ["Relaxing moves the nearest atom, O, by 0.19 Å outwards.", "The crystal's gap in r²SCAN+rVV10 is 3.59 eV, and the vacancy leaves 1.0 empty states in it, about 0.3 eV above the valence band.", "A learned potential (PET-OMat) gave DFT its first guess. It also pushed the atoms around this vacancy to look for other minima, and the lowest that it reached in that way led DFT to a higher form. Also relaxed: the same site from a pushed guess, 0.07 eV higher (its largest move is H's 2.05 Å).", "The remaining notes are on the crystal's structure and ground state.", "Its volume ends 5% smaller than in the measured structure from which it began. The calculation leaves out thermal and zero-point expansion."]}, "run_times": {"this_property": ["The learned potential PET-OMat, relaxations of a supercell with a vacancy (79 atoms, 1 defect position): 95 s on 16 vCPUs (Intel Xeon).", "r²SCAN+rVV10 relaxation in a fixed cell, 5 runs (8 k-points): from 36 s (80 atoms, 5 steps) to 2.6 min (79 atoms, spin-polarised, 15 steps) on 16 vCPUs (AMD EPYC), summing to 5.8 min.", "r²SCAN+rVV10 single point, 7 runs (79 atoms, spin-polarised): from 30 s to 63 s (both of those: 8 k-points) on 16 vCPUs (AMD EPYC), summing to 5.1 min.", "r²SCAN+rVV10 single point, 2 runs (20 atoms): 15 s (32 k-points) and 20 s (64 k-points) on 4 vCPUs (AMD EPYC).", "Together these used 3.4 vCPU-hours.", "Its runs, timed or not, include those on the perfect crystal, but not any shared ones behind its element's energy."]}}